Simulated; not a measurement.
{"material": "amorphous Ti₆₈Ta₃₂ oxide", "family": "optical oxide films and glasses", "design": {"base": "Ti", "second": "Ta", "second_percent": 32, "third": null, "third_percent": 0, "fourth": null, "fourth_percent": 0}, "nominal_atomic_percent": {"O": 68.35, "Ta": 10.13, "Ti": 21.52}, "method": "One cell of this glass, which learned potentials quenched from the melt and DFT then relaxed. One cell's values scatter about the glass's. Springs kept the hot anions from pairing. So fast a quench leaves more disorder than a real glass has, and the composition may really crystallise or unmix. VASP then calculated the cells in r²SCAN+rVV10 at one k-point, without spin. A cell counts as relaxed if no force is over 0.15 eV/Å. A learned potential proposes how the ions follow a strain or a field, and directions in which it slides are pinned. That can leave one cell's modulus a fifth too high. The moduli are Voigt's averages, an upper bound. Neighbours are counted within 1.32 times the cation's usual distance to its three nearest anions, and their means are over the cations. The mean bond length averages each kind of bond's median. The formation energy is from the elements' crystals and molecules, whose runs had their own cutoff and k-meshes, with no correction. The electrons' responses are plain r²SCAN's. The spectrum is of independent electrons on a finer mesh, with the empty bands raised by HSE06's shift. Tauc's line is fitted where α is 30,000 to 200,000 per cm, and no gap is given where it ends well below the cells' lowest transitions. The index is at 633 nm, from ε∞ in a finite field, with that spectrum's dispersion.", "check_against_measurements": {"summary": "Against measurements on dense films and bulk glasses of oxides and oxynitrides, this method's mean error, and its root-mean-square error in a change, were: density 1% low and 5% (45 cases); Young's modulus 18% low and 21% (29 cases); index 1% high and 3% (34 cases); dielectric constant κ 3% low and 37% (76 cases); Tauc gap 13% low and 23% (31 cases, and 1 with no value). Over amorphous materials of all sorts, they were 1% high and 2% for 50 bond lengths, and 1% high and 13% for 53 coordination numbers. No formation energy or thermal conductivity was compared.", "properties": {"density": {"bar": "met", "least_change_taken_as_resolved": "12%"}, "Young's modulus": {"bar": "missed, with an error in a change of 21% (23% among films), against a bar of 11% and 64% for predicting no change", "least_change_taken_as_resolved": "26%"}, "refractive index": {"bar": "missed, with an error in a change of 4.1% among films, against a bar of 3.5% and 19% for predicting no change", "least_change_taken_as_resolved": "7%"}, "dielectric constant κ": {"bar": "missed, with an error in a change of 37% (45% among films), against a bar of 15% and 90% for predicting no change", "least_change_taken_as_resolved": "57%"}, "Tauc gap": {"bar": "missed, with an error in a change of 23%, against a bar of 9% and 39% for predicting no change", "least_change_taken_as_resolved": "26%"}, "mean bond length": {"bar": "missed, with an error in a change of 2.7% among films, against a bar of 2% and 22% for predicting no change", "least_change_taken_as_resolved": "4%"}, "mean coordination number": {"bar": "missed, with an error in a change of 13% (15% among films), against a bar of 10% and 69% for predicting no change", "least_change_taken_as_resolved": "17%"}}}, "atoms_in_the_cell": {"O": 69, "Ta": 10, "Ti": 22}, "density_g_per_cm3": 5.183, "youngs_modulus_gpa": 92.67, "mean_coordination": 5.344, "mean_bond_length_angstrom": 1.911, "formation_energy_ev_per_atom": -3.192, "bulk_modulus_gpa": 83.466, "shear_modulus_gpa": 35.237, "failures": [], "structure_from_the_learned_potential": {"cubic_cell_side_angstrom": 10.815, "positions_angstrom": {"O": [[2.812, 5.781, 4.512], [8.743, 5.744, 10.106], [0.512, 1.942, 4.325], [10.459, 5.649, 3.825], [9.879, 3.482, 2.279], [7.551, 2.828, 7.618], [6.234, 0.423, 3.22], [3.792, 9.298, 2.79], [0.842, 5.867, 1.195], [1.183, 3.246, 0.625], [2.723, 7.145, 9.831], [8.801, 0.291, 8.984], [10.404, 0.63, 1.702], [2.235, 0.789, 2.404], [6.074, 1.569, 9.332], [5.114, 7.212, 4.012], [1.372, 7.435, 3.347], [8.543, 2.342, 0.127], [0.287, 6.476, 8.482], [4.571, 2.886, 7.122], [8.848, 3.655, 5.082], [2.175, 4.031, 8.809], [0.285, 7.595, 5.771], [6.358, 9.925, 9.478], [6.128, 5.529, 0.679], [2.592, 2.994, 5.635], [4.818, 2.111, 1.865], [5.03, 7.997, 0.234], [1.679, 1.576, 8.056], [7.894, 5.398, 7.34], [6.902, 7.973, 7.346], [7.832, 8.02, 10.34], [2.343, 5.774, 6.881], [2.31, 3.686, 2.939], [3.421, 1.645, 10.147], [4.81, 3.894, 4.235], [4.462, 7.988, 7.324], [3.979, 1.311, 4.06], [7.013, 7.925, 1.903], [0.037, 4.795, 6.2], [7.617, 8.875, 4.524], [5.184, 5.511, 6.291], [6.318, 1.759, 5.361], [7.149, 10.769, 6.897], [5.085, 6.019, 8.976], [10.793, 10.424, 6.75], [10.158, 3.988, 8.492], [3.472, 4.541, 0.17], [9.25, 8.606, 8.127], [0.51, 10.095, 4.3], [7.601, 5.922, 4.171], [10.144, 8.658, 2.26], [1.701, 9.394, 1.08], [7.249, 3.407, 2.877], [9.949, 1.93, 6.877], [3.429, 6.424, 1.83], [8.753, 0.583, 4.568], [2.837, 8.506, 5.205], [7.645, 10.609, 0.807], [0.11, 1.803, 9.885], [4.483, 0.384, 7.599], [0.588, 10.166, 9.32], [8.909, 6.011, 1.944], [2.527, 0.048, 6.036], [3.323, 9.796, 9.597], [10.784, 7.943, 10.612], [5.255, 9.844, 5.33], [4.994, 10.586, 0.734], [1.95, 8.577, 7.683]], "Ta": [[1.729, 8.926, 10.106], [8.705, 4.513, 3.441], [5.709, 2.424, 3.432], [4.486, 6.22, 10.811], [9.638, 7.263, 9.374], [10.257, 2.289, 0.896], [7.021, 10.642, 4.825], [3.356, 7.605, 3.412], [9.013, 3.876, 7.003], [6.047, 1.764, 7.311]], "Ti": [[3.993, 0.34, 2.386], [3.971, 9.555, 6.426], [7.588, 9.409, 8.139], [10.69, 6.86, 2.321], [2.237, 4.732, 1.454], [7.62, 0.921, 10.25], [10.326, 0.874, 5.352], [6.475, 9.182, 0.487], [2.243, 2.161, 3.832], [6.213, 6.286, 7.508], [10.561, 0.678, 8.373], [4.557, 0.277, 9.83], [1.132, 9.194, 5.868], [0.846, 4.882, 7.898], [3.006, 1.593, 6.873], [3.003, 7.156, 7.958], [6.858, 7.466, 3.676], [0.964, 6.088, 5.097], [1.925, 2.574, 9.791], [7.693, 6.445, 0.627], [0.489, 9.998, 2.41], [3.802, 4.571, 5.552]]}}, "structure_relaxed_by_dft": {"cubic_cell_side_angstrom": 10.832, "positions_angstrom": {"O": [[2.828, 5.778, 4.527], [8.689, 5.762, 10.081], [0.527, 1.934, 4.338], [10.493, 5.645, 3.811], [9.901, 3.484, 2.279], [7.553, 2.844, 7.605], [6.258, 0.43, 3.214], [3.805, 9.302, 2.802], [0.863, 5.86, 1.186], [1.205, 3.239, 0.612], [2.757, 7.159, 9.801], [8.791, 0.308, 8.986], [10.421, 0.633, 1.707], [2.238, 0.777, 2.423], [6.08, 1.554, 9.324], [5.132, 7.221, 4.048], [1.386, 7.422, 3.337], [8.569, 2.368, 0.116], [0.264, 6.502, 8.48], [4.573, 2.921, 7.111], [8.888, 3.642, 5.073], [2.176, 4.014, 8.801], [0.292, 7.585, 5.754], [6.33, 9.903, 9.481], [6.13, 5.567, 0.79], [2.583, 2.997, 5.643], [4.801, 2.128, 1.884], [5.033, 8.034, 0.254], [1.65, 1.549, 8.057], [7.98, 5.393, 7.321], [6.882, 7.956, 7.372], [7.862, 8.054, 10.39], [2.341, 5.785, 6.885], [2.337, 3.69, 2.938], [3.429, 1.66, 10.133], [4.834, 3.889, 4.284], [4.411, 8.1, 7.4], [3.982, 1.301, 4.07], [7.032, 7.962, 1.925], [0.054, 4.784, 6.21], [7.628, 8.881, 4.565], [5.168, 5.557, 6.362], [6.304, 1.749, 5.358], [7.144, 10.787, 6.903], [5.275, 6.019, 9.064], [10.818, 10.443, 6.761], [10.203, 3.982, 8.51], [3.491, 4.58, 0.147], [9.233, 8.645, 8.145], [0.511, 10.105, 4.304], [7.644, 5.944, 4.174], [10.163, 8.665, 2.266], [1.693, 9.372, 1.092], [7.254, 3.436, 2.875], [9.957, 1.92, 6.892], [3.449, 6.441, 1.833], [8.77, 0.581, 4.587], [2.833, 8.518, 5.229], [7.639, 10.645, 0.786], [0.101, 1.797, 9.897], [4.474, 0.4, 7.594], [0.55, 10.17, 9.369], [8.944, 6.017, 1.924], [2.516, 0.069, 6.026], [3.276, 9.829, 9.623], [10.783, 7.923, 10.633], [5.258, 9.872, 5.312], [4.99, 10.628, 0.733], [1.86, 8.619, 7.699]], "Ta": [[1.701, 8.914, 10.125], [8.735, 4.521, 3.442], [5.733, 2.428, 3.432], [4.526, 6.242, 10.826], [9.619, 7.279, 9.376], [10.292, 2.295, 0.895], [7.026, 10.656, 4.836], [3.369, 7.593, 3.431], [9.076, 3.833, 6.996], [6.046, 1.776, 7.316]], "Ti": [[4.006, 0.323, 2.411], [3.974, 9.614, 6.422], [7.558, 9.426, 8.143], [10.723, 6.862, 2.31], [2.268, 4.735, 1.448], [7.636, 0.967, 10.259], [10.349, 0.87, 5.356], [6.499, 9.194, 0.494], [2.26, 2.154, 3.824], [6.315, 6.237, 7.543], [10.567, 0.653, 8.395], [4.549, 0.261, 9.847], [1.113, 9.199, 5.859], [0.848, 4.906, 7.909], [2.987, 1.607, 6.881], [2.943, 7.226, 7.924], [6.872, 7.482, 3.696], [0.98, 6.073, 5.09], [1.916, 2.561, 9.784], [7.702, 6.459, 0.646], [0.482, 10.008, 2.405], [3.833, 4.56, 5.603]]}}, "run_times": ["melt and quench on the learned potential PET-MAD-S 1.6 (with VASP's single points, to correct its pressure), 6 runs (98 to 101 atoms): 7,466 to 9,910 s each on 4 vCPUs (AMD EPYC).", "r²SCAN+rVV10 relaxation in VASP, 6 runs (98 to 101 atoms): 348 to 2,146 s each on 16 vCPUs (AMD EPYC, Intel Xeon).", "r²SCAN response to a field in VASP, 4 runs (98 to 101 atoms): 1,794 to 2,245 s each on 16 vCPUs (AMD EPYC, Intel Xeon).", "r²SCAN+rVV10 force constants in VASP, 4 runs (98 to 101 atoms): 649 to 1,600 s each on 16 vCPUs (AMD EPYC, Intel Xeon).", "r²SCAN+rVV10 elastic constants in VASP, 6 runs (98 to 101 atoms): 1,229 to 3,442 s each on 16 vCPUs (AMD EPYC, Intel Xeon).", "HSE06 levels in VASP, 4 runs (98 to 101 atoms): 286 to 361 s each on 16 vCPUs (AMD EPYC).", "r²SCAN optical spectrum in VASP, 4 runs (98 to 101 atoms): 700 to 1,177 s each on 16 vCPUs (AMD EPYC)."]}